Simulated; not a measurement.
{"formula": "Sr3InSn3", "space_group": "C2/m", "property": "Bader charges", "method": {"name": "r²SCAN, with Bader's analysis of the density", "program": "our DFT code", "known_error": "In our tests on over 100 crystals, our DFT code's and VASP's mean charges of an element differed by 0.01 e in the median, and by about 0.3 e at most, in perchlorates, where our DFT code's match a calculation with all the electrons."}, "notes": ["Sites are numbered by element in the order of the structure's list, and are given only where an element's atoms differ by 0.05 e or more.", "A Bader charge is not an oxidation state: in a salt it's usually smaller, and in an alloy it also counts how the atoms share the space.", "Our own script averages the atoms' charges, and gives any maximum of the density on a bond between two like atoms of a non-metal or metalloid to those atoms.", "Electrons between the atoms, as in an electride, count as an atom's unless the density has a maximum there.", "The values leave out spin–orbit coupling."], "values": {"mean_charges_e": {"Sr": 1.33, "In": -0.36, "Sn": -1.22}, "charges_of_unlike_sites_e": {"Sn1": -0.91, "Sn2": -1.34, "Sn3": -1.4}, "mean_basin_volumes_Å3": {"Sr": 22.5, "In": 31.6, "Sn": 44.1}}, "structure": {"cell": {"a": 12.302, "b": 5.022, "c": 15.806, "beta": 108.54}, "sites": [["Sr", "4i", 0.017, 0, 0.3798], ["Sr", "4i", 0.1052, 0, 0.9241], ["Sr", "4i", 0.2269, 0, 0.2255], ["In", "4i", 0.2833, 0, 0.6081], ["Sn", "4i", 0.3562, 0, 0.4461], ["Sn", "4i", 0.392, 0, 0.9243], ["Sn", "4i", 0.4883, 0, 0.774]], "relaxed_in": "r²SCAN", "starting_structure": "a calculated one from the Alexandria database"}, "ground_state": {"method": "r²SCAN", "program": "our DFT code", "energy_above_hull_meV_per_atom": 30, "magnetic_order": "none"}, "run_times": {"this_property": ["Our DFT code, r²SCAN single point with Bader charges (14 atoms, 225 k-points): 26 s on 16 vCPUs (AMD EPYC)."]}}